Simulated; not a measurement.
{"formula": "Sc2RhGa3", "space_group": "Fmmm", "property": "relaxed structure and formation energy", "method": {"name": "r²SCAN", "program": "dft", "known_error": "On alloys and other crystals with few anions or none in our tests, it missed measured formation enthalpies by 0.05 eV per atom and volumes by 1.5% on average. Its competing phases and elements may have used any of our builds. Put on one zero, their energies agreed within 0.13 meV per atom in nine of ten, but about one magnetic run in fifty ended in another state."}, "notes": ["A learned potential took the relaxation's first steps, and DFT finished it. No distortion of lower symmetry was looked for, except any that an order of spins or orbitals brings, so the crystal may be unstable against one.", "The hull is built from a list of measured and predicted phases of these elements, in the same method. Most of those were relaxed by a learned potential and then loosely by DFT, which in a few left the potential's cell as it was.", "In our tests the cohesive energies of 22 transition metals missed by 0.4 eV per atom on average, and a compound carries its elements' errors in proportion.", "The states at the Fermi level are averaged over about 0.1 eV.", "A label such as Sc1 counts that element's sites, in the structure's order.", "The formation energy is relative to hcp Sc (ferromagnetic in r²SCAN, unlike the real metal; the moments lower that metal by about 40 meV per Sc atom), fcc Rh and α-Ga."], "values": {"formation_energy_eV_per_atom": -0.785, "energy_above_hull_meV_per_atom": 62, "cohesive_energy_eV_per_atom": 4.45, "band_gap_eV": 0.0, "states_at_fermi_level_per_eV_per_atom": 0.45, "unenhanced_sommerfeld_coefficient_mJ_per_K2_per_mol_of_atoms": 1.05, "density_g_per_cm3": 6.5, "volume_Å3_per_atom": 17.13, "magnetic_order": "none", "dimensions_of_bonding": 3, "is_polar": false, "nearest_neighbours_Å": {"Rh–Ga": 2.48, "Sc–Rh": 2.89, "Sc–Ga": 2.94}, "neighbours": {"Sc1": "8 Ga (4 at 2.94 and 4 at 2.95 Å), 4 Rh at 2.98 Å and 2 Sc at 3.16 Å", "Sc2": "2 Rh at 2.89 Å, 10 Ga (4 at 2.94 and 6 at 3.00 Å) and 2 Sc at 3.07 and 3.26 Å", "Rh": "5 Ga (2 at 2.48, 1 at 2.50 and 2 at 3.16 Å) and 6 Sc (2 at 2.89 and 4 at 2.98 Å)", "Ga1": "3 Rh (1 at 2.50 and 2 at 3.16 Å), 2 Ga at 2.52 Å and 6 Sc (4 at 2.95 and 2 at 3.00 Å)", "Ga2": "1 Rh at 2.48 Å, 4 Ga (1 at 2.51, 1 at 2.52 and 2 at 3.16 Å) and 6 Sc (4 at 2.94 and 2 at 3.00 Å)"}, "lowest_mixture_of_other_formulas": [{"formula": "Sc3RhGa5", "space_group": "P-62m", "share_of_atoms": 0.667, "formation_energy_eV_per_atom": -0.812, "structure_is_by_analogy": true}, {"formula": "Sc6Rh5Ga7", "space_group": "P6_3/mcm", "share_of_atoms": 0.333, "formation_energy_eV_per_atom": -0.919, "structure_is_by_analogy": true}], "energy_above_that_mixture_meV_per_atom": 62}, "structure": {"cell": {"a": 6.326, "b": 8.696, "c": 14.945}, "sites": [["Sc", "8f", 0.25, 0.25, 0.25], ["Sc", "8g", 0.2426, 0, 0], ["Rh", "8i", 0, 0, 0.1637], ["Ga", "8i", 0, 0, 0.3312], ["Ga", "16m", 0, 0.2494, 0.0839]], "relaxed_in": "r²SCAN", "before_relaxation": {"source": "a calculated one from the Alexandria database", "space_group": "Fmmm", "cell": {"a": 6.296, "b": 8.793, "c": 15.11}, "sites": [["Sc", "8f", 0.25, 0.25, 0.25], ["Sc", "8g", 0.2438, 0, 0], ["Rh", "8i", 0, 0, 0.1639], ["Ga", "8i", 0, 0, 0.3312], ["Ga", "16m", 0, 0.2491, 0.0839]]}}, "notes_on_the_results": {"notes": ["Another structure of this formula, one from OQMD in space group P6_3/mmc, lies 26 meV per atom below the crystal. That structure has a formation energy of −0.812 eV per atom and 16.6 Å³ per atom, and is listed with 12 atoms in its primitive cell. On its own mesh of k-points, that structure's gap is zero in r²SCAN.", "No lower state came from starting with parallel or opposed spins."]}, "run_times": {"relaxation_and_ground_state": ["The learned potential PET-MAD, first guess at the structure, which DFT may not use (12 atoms): 11 s on 4 vCPUs (Intel Xeon).", "r²SCAN single point, 9 runs (12 atoms): from 18 s (189 k-points, light settings) to 60 s (189 k-points, spin-polarised, light settings) on 4 vCPUs (Intel Xeon), summing to 5.3 min.", "r²SCAN single point, 3 runs: from 14 s (12 atoms, 504 k-points) to 17 s (12 atoms, 189 k-points, spin-polarised, light settings) on 16 vCPUs (Intel Xeon), summing to 46 s.", "r²SCAN relaxation (12 atoms, 189 k-points, 5 steps): 7 s on 16 vCPUs (AMD EPYC).", "r²SCAN single point with band energies (12 atoms, 240 k-points, bands at 195 k-points): 11 s on 16 vCPUs (AMD EPYC).", "Together these used 39 vCPU-minutes."]}}